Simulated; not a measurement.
{"material": "HfC on InGaAs₂(110)", "family": "semiconductors under one contact", "design": {"semiconductor": "InGaAs2", "face": "(110)", "contact": "HfC"}, "name": "HfC on InGaAs₂(110)", "semiconductor": "InGaAs2", "semiconductor_face": "(110)", "contact": "HfC", "contact_structure": "rock salt", "contact_space_group": "Fm-3m", "spin": "none, so any magnetic order is left out", "terminating_element": null, "segregated_element": null, "method": "Periodic cells of alternating semiconductor and contact, each with two interfaces and its own orientation of the contact, which takes the strain. The learned potential PET-MAD chose each cell's endings and arrangement. Our DFT code then relaxed all but the semiconductor's middle in r²SCAN (PAW, 480 eV). A barrier joins r²SCAN's Fermi level to the bulk's HSE06 band edges through the electrostatic potential in that middle, with spin–orbit coupling in the valence edge. It and the interface energy are means of the cell's two interfaces. The interface energy is against the bulk semiconductor and the strained contact, whose strain energy is the learned potential's, at the chemical potentials given, which are in the middle of any range that is left free, and against the pure element for any added atoms. That with no reservoir has each cell at the potentials that favour it least, of those that the two crystals allow with the difference between the two mixed elements held as given. A relaxation has settled once its forces are under 0.12 eV/Å and the next step promises under 0.03 eV, or once they are under 0.35 eV/Å and two steps have gained under 0.03 eV.", "check_against_measurements": {"summary": "The calculated electron barriers were compared with 84 published values, for cleanly laid metals and a few silicides on 16 semiconductors, and their difference between two semiconductors under one contact was 0.42 eV off (root mean square), or 0.38 eV without two partly finished cases. Diamond, SiC, GaN and ZnO were then set aside, as their barriers had been 0.6 to 1.2 eV off in separate checks of changing the contact, and on the other eleven it was 0.30 eV off, against 0.58 eV for predicting none, with barriers that were 0.16 eV too low on average, and nearly 0.4 eV on ZnS, ZnTe and CdTe. The difference between two contacts on one III–V crystal was worse than predicting none, and so was that between two nitrides or other such compounds on Si or Ge. On Ge, counting a later comparison, six of the seven contacts that were calculated under 0.35 eV measure 0.49 to 0.60. The ordered alloys, InAs, GaSb, AlSb, AlP, BP, BAs, BeTe, CdSe, the polar faces of CdS, compound contacts on any of these but Si and Ge, hole barriers, interface energies and the effect of changing the face are unchecked.", "properties": {"electron barrier": {"bar": "missed, with an error in a change of 0.42 eV, against a bar of 0.40 and 1.50 for predicting no change, once two partly finished cases are counted", "least_change_taken_as_resolved": "0.45 eV"}}, "failed": {"a barrier's change between two contacts on one III–V crystal": "an error in a change of 0.22 eV, against a bar of 0.40 and 0.17 for predicting no change", "a barrier's change between two nitrides or other such compounds on Si or Ge": "an error in a change of 0.36 eV, against a bar of 0.40 and 0.26 for predicting no change"}}, "notes": ["arsenic's chemical potential is against its layers as r²SCAN relaxed them, which lie much further apart than in grey arsenic", "every interface is clean and at 0 K; the search lets the outer 3 to 4 Å of each crystal mix, which for a reactive metal can take up most or all of the contact, as that may be only 11 Å thick", "the search is short and can miss the lowest arrangement, and the barriers have no image lowering or band bending", "the k-mesh is shifted to leave out the zone's centre, so states at a band's very edge aren't sampled; a negative barrier means that the Fermi level lies in the band, and its size is rough", "VASP supplied the band edges' small steps from the k-mesh to the true extrema, and the spin–orbit shift", "the two mixed elements' chemical potentials differ as the energies of formation of InAs and GaAs do, or as nearly as the contact allows", "InGaAs₂ is an ordered crystal, which stands for the alloy with equal parts"], "caution": "Some of these results are doubtful; see the notes after them.", "electron_barrier_eV": -0.25, "hole_barrier_eV": 0.77, "hse06_band_gap_eV": 0.52, "interface_energy_J_per_m2": 0.66, "interface_energy_with_no_reservoir_J_per_m2": 1.69, "values_are": "means over the cells", "cells_without_a_result": 0, "barrier_standard_error_eV": 0.14, "barrier_standard_error_is": "from the difference between a cell's two interfaces", "chemical_potentials_against_the_elements_eV": {"In": -0.36, "Ga": -0.49, "As": -0.36, "Hf": -1.14, "C": -1.14}, "cells": [{"contact_face": "(111)", "contact_strains_percent": [4.2, 1.3], "area_angstrom2": 98.4, "formula": "C50As47Ga24Hf60In24", "electron_barrier_eV": -0.23, "hole_barrier_eV": 0.75, "interface_energy_J_per_m2": 0.67, "rough_electron_barriers_at_the_semiconductors_upper_and_lower_faces_from_the_field_in_its_middle_eV": [-0.05, -0.4], "k_mesh": [4, 2, 1], "largest_force_eV_per_angstrom": 0.083, "relaxation_settled": true, "thickest_mixed_layer_angstrom": 0.0, "contact_atoms": 110, "contact_atoms_over_3.6_angstrom_from_the_semiconductors": 80, "structure_from_the_learned_potential": {"lattice_angstrom": [[0.0, 5.92, 0.0], [-16.617, 0.0, 0.0], [2.84, -2.829, 39.357]], "species": ["Hf", "Hf", "Hf", "Hf", "Hf", "Hf", "Hf", "Hf", "Hf", "Hf", "C", "C", "C", "C", "C", "C", "C", "C", "C", "C", "Hf", "Hf", "Hf", "Hf", "Hf", "Hf", "Hf", "Hf", "Hf", "Hf", "As", "As", "As", "As", "As", "Ga", "Ga", "Ga", "Ga", "In", "As", "In", "As", "As", "In", "As", "In", "Ga", "Ga", "Ga", "Ga", "As", "As", "As", "As", "As", "In", "As", "In", "As", "In", "As", "In", "Ga", "As", "Ga", "As", "Ga", "As", "Ga", "As", "As", "In", "As", "In", "As", "In", "As", "In", "Ga", "As", "Ga", "As", "Ga", "As", "Ga", "As", "As", "In", "As", "In", "As", "In", "As", "In", "Ga", "As", "Ga", "As", "Ga", "As", "Ga", "As", "As", "As", "As", "In", "In", "In", "In", "As", "Ga", "Ga", "Ga", "In", "In", "In", "In", "Ga", "As", "As", "As", "As", "As", "As", "Hf", "Hf", "Hf", "Hf", "Hf", "Hf", "Hf", "Hf", "Hf", "Hf", "C", "C", "C", "C", "C", "C", "C", "C", "C", "C", "Hf", "Hf", "Hf", "Hf", "Hf", "Hf", "Hf", "Hf", "Hf", "Hf", "C", "C", "C", "C", "C", "C", "C", "C", "C", "C", "Hf", "Hf", "Hf", "Hf", "Hf", "Hf", "Hf", "Hf", "Hf", "Hf", "C", "C", "C", "C", "C", "C", "C", "C", "C", "C", "Hf", "Hf", "Hf", "Hf", "Hf", "Hf", "Hf", "Hf", "Hf", "Hf", "C", "C", "C", "C", "C", "C", "C", "C", "C", "C"], "cartesian_positions_angstrom": [[-6.169, 4.897, -16.385], [-2.825, 4.887, -16.372], [-4.503, 1.935, -16.374], [-7.822, 1.94, -16.35], [-1.181, 1.95, -16.346], [-11.144, 1.952, -16.299], [-14.479, 1.953, -16.292], [-9.492, 4.907, -16.298], [-16.137, 4.902, -16.288], [-12.816, 4.908, -16.272], [-4.499, 5.857, -14.986], [-6.146, 2.905, -14.958], [-7.805, 5.88, -14.918], [-2.832, 2.9, -14.924], [-1.2, 5.853, -14.887], [-9.504, 2.93, -14.863], [-11.134, 5.875, -14.829], [-14.494, 5.861, -14.82], [-16.147, 2.95, -14.822], [-12.822, 2.964, -14.807], [-4.524, 3.955, -13.877], [-2.842, 0.933, -13.858], [-6.165, 0.902, -13.811], [-7.762, 3.867, -13.777], [-16.183, 0.98, -13.748], [-12.8, 0.991, -13.727], [-9.445, 0.988, -13.73], [-1.239, 3.879, -13.722], [-11.141, 3.901, -13.694], [-14.498, 3.911, -13.68], [-6.044, 4.832, -11.925], [-7.58, 1.962, -11.774], [-11.063, 1.836, -11.76], [-1.544, 1.8, -11.719], [-14.558, 1.532, -11.636], [-3.513, 5.35, -11.556], [-16.483, 5.488, -11.462], [-8.552, 5.504, -11.471], [-12.66, 5.509, -11.438], [-6.343, 3.034, -9.496], [-4.016, 4.444, -9.305], [-10.484, 2.935, -9.394], [-12.503, 4.596, -9.238], [-16.568, 4.587, -9.245], [-14.53, 2.956, -9.384], [-8.451, 4.579, -9.225], [-1.93, 2.891, -9.312], [-4.146, 5.89, -7.278], [-8.322, 5.97, -7.216], [-16.582, 5.95, -7.195], [-12.481, 5.964, -7.194], [-6.215, 1.383, -7.385], [-10.412, 1.375, -7.291], [-14.537, 1.39, -7.289], [-2.055, 1.314, -7.266], [-12.462, 4.557, -5.193], [-14.54, 2.96, -5.193], [-8.308, 4.557, -5.193], [-10.385, 2.96, -5.193], [-4.154, 4.557, -5.193], [-6.231, 2.96, -5.193], [-16.617, 4.557, -5.193], [-2.077, 2.96, -5.193], [-12.462, 0.0, -3.116], [-14.54, 1.363, -3.116], [-8.308, 0.0, -3.116], [-10.385, 1.363, -3.116], [-4.154, 0.0, -3.116], [-6.231, 1.363, -3.116], [-16.617, 0.0, -3.116], [-2.077, 1.363, -3.116], [-12.462, 4.557, -1.038], [-14.54, 2.96, -1.038], [-8.308, 4.557, -1.038], [-10.385, 2.96, -1.038], [-4.154, 4.557, -1.038], [-6.231, 2.96, -1.038], [-16.617, 4.557, -1.038], [-2.077, 2.96, -1.038], [-12.462, 0.0, 1.038], [-14.54, 1.363, 1.038], [-8.308, 0.0, 1.038], [-10.385, 1.363, 1.038], [-4.154, 0.0, 1.038], [-6.231, 1.363, 1.038], [-16.617, 0.0, 1.038], [-2.077, 1.363, 1.038], [-12.462, 4.557, 3.116], [-14.54, 2.96, 3.116], [-8.308, 4.557, 3.116], [-10.385, 2.96, 3.116], [-4.154, 4.557, 3.116], [-6.231, 2.96, 3.116], [-16.617, 4.557, 3.116], [-2.077, 2.96, 3.116], [-12.462, 0.0, 5.193], [-14.54, 1.363, 5.193], [-8.308, 0.0, 5.193], [-10.385, 1.363, 5.193], [-4.154, 0.0, 5.193], [-6.231, 1.363, 5.193], [-16.617, 0.0, 5.193], [-2.077, 1.363, 5.193], [-12.46, 4.405, 7.031], [-4.151, 4.403, 7.03], [-0.0, 4.49, 7.224], [-14.532, 2.834, 7.357], [-2.084, 2.828, 7.361], [-6.292, 2.854, 7.356], [-10.325, 2.849, 7.36], [-8.309, 4.524, 7.543], [-12.751, 5.663, 9.05], [-3.874, 5.658, 9.053], [-16.618, 5.645, 9.384], [-10.869, 1.86, 9.966], [-5.745, 1.861, 9.96], [-13.863, 2.104, 10.057], [-2.754, 2.099, 10.059], [-8.312, 4.803, 10.121], [-8.306, 1.407, 10.551], [0.001, 1.984, 10.573], [-14.668, 4.886, 10.619], [-1.95, 4.886, 10.616], [-11.133, 4.731, 10.636], [-5.497, 4.724, 10.635], [0.0, 5.985, 12.575], [-6.695, 6.064, 12.639], [-9.928, 6.066, 12.637], [-3.369, 6.021, 12.618], [-13.25, 6.022, 12.62], [-1.634, 3.03, 12.642], [-14.982, 3.032, 12.644], [-8.31, 3.086, 12.669], [-4.967, 3.072, 12.696], [-11.652, 3.072, 12.697], [-1.676, 1.048, 13.744], [-14.94, 1.049, 13.748], [0.0, 4.03, 13.753], [-13.294, 4.059, 13.763], [-3.324, 4.059, 13.76], [-6.653, 4.055, 13.779], [-9.969, 4.055, 13.78], [-5.014, 1.091, 13.773], [-11.606, 1.093, 13.777], [-8.311, 1.131, 13.86], [-14.946, 5.022, 15.194], [-1.666, 5.021, 15.192], [0.003, 2.034, 15.205], [-3.325, 2.055, 15.213], [-13.29, 2.055, 15.219], [-4.999, 5.042, 15.219], [-11.619, 5.042, 15.223], [-6.657, 2.077, 15.23], [-9.963, 2.077, 15.232], [-8.311, 5.045, 15.233], [-13.29, 6.018, 16.464], [-11.637, 3.063, 16.474], [0.002, 6.009, 16.45], [-14.953, 3.047, 16.449], [-3.326, 6.018, 16.456], [-1.66, 3.047, 16.445], [-6.651, 6.024, 16.48], [-4.983, 3.063, 16.467], [-9.973, 6.024, 16.484], [-8.312, 3.072, 16.49], [0.006, 4.034, 17.794], [-14.949, 1.076, 17.811], [-3.324, 4.039, 17.802], [-1.659, 1.076, 17.801], [-6.653, 4.047, 17.826], [-4.989, 1.086, 17.818], [-9.972, 4.047, 17.834], [-8.313, 1.088, 17.838], [-13.288, 4.042, 17.815], [-11.629, 1.087, 17.831], [-14.948, 5.025, 19.113], [-13.288, 2.068, 19.128], [-1.658, 5.025, 19.1], [0.007, 2.065, 19.104], [-4.991, 5.03, 19.118], [-3.325, 2.068, 19.107], [-8.317, 5.033, 19.142], [-6.655, 2.072, 19.131], [-11.632, 5.03, 19.138], [-9.975, 2.072, 19.144], [-1.656, 3.054, 20.399], [0.006, 6.01, 20.404], [-4.995, 3.06, 20.419], [-3.325, 6.014, 20.403], [-8.317, 3.064, 20.455], [-6.656, 6.024, 20.439], [-11.632, 3.062, 20.455], [-9.974, 6.023, 20.458], [-14.943, 3.059, 20.419], [-13.284, 6.02, 20.438], [0.013, 4.037, 21.752], [-14.944, 1.073, 21.771], [-3.328, 4.04, 21.744], [-1.656, 1.074, 21.739], [-6.66, 4.044, 21.792], [-4.996, 1.077, 21.766], [-9.978, 4.047, 21.822], [-8.318, 1.084, 21.809], [-13.286, 4.043, 21.8], [-11.632, 1.079, 21.812]]}, "structure_relaxed_in_r2scan": {"lattice_angstrom": [[0.0, 5.92, 0.0], [-16.617, 0.0, 0.0], [2.835, -2.82, 39.355]], "species": ["Hf", "Hf", "Hf", "Hf", "Hf", "Hf", "Hf", "Hf", "Hf", "Hf", "C", "C", "C", "C", "C", "C", "C", "C", "C", "C", "Hf", "Hf", "Hf", "Hf", "Hf", "Hf", "Hf", "Hf", "Hf", "Hf", "As", "As", "As", "As", "As", "Ga", "Ga", "Ga", "Ga", "In", "As", "In", "As", "As", "In", "As", "In", "Ga", "Ga", "Ga", "Ga", "As", "As", "As", "As", "As", "In", "As", "In", "As", "In", "As", "In", "Ga", "As", "Ga", "As", "Ga", "As", "Ga", "As", "As", "In", "As", "In", "As", "In", "As", "In", "Ga", "As", "Ga", "As", "Ga", "As", "Ga", "As", "As", "In", "As", "In", "As", "In", "As", "In", "Ga", "As", "Ga", "As", "Ga", "As", "Ga", "As", "As", "As", "As", "In", "In", "In", "In", "As", "Ga", "Ga", "Ga", "In", "In", "In", "In", "Ga", "As", "As", "As", "As", "As", "As", "Hf", "Hf", "Hf", "Hf", "Hf", "Hf", "Hf", "Hf", "Hf", "Hf", "C", "C", "C", "C", "C", "C", "C", "C", "C", "C", "Hf", "Hf", "Hf", "Hf", "Hf", "Hf", "Hf", "Hf", "Hf", "Hf", "C", "C", "C", "C", "C", "C", "C", "C", "C", "C", "Hf", "Hf", "Hf", "Hf", "Hf", "Hf", "Hf", "Hf", "Hf", "Hf", "C", "C", "C", "C", "C", "C", "C", "C", "C", "C", "Hf", "Hf", "Hf", "Hf", "Hf", "Hf", "Hf", "Hf", "Hf", "Hf", "C", "C", "C", "C", "C", "C", "C", "C", "C", "C"], "cartesian_positions_angstrom": [[-6.166, 4.894, -16.389], [-2.831, 4.884, -16.384], [-4.502, 1.93, -16.399], [-7.82, 1.927, -16.356], [-1.175, 1.927, -16.359], [-11.134, 1.936, -16.312], [-14.476, 1.934, -16.313], [-9.485, 4.896, -16.328], [-16.126, 4.891, -16.321], [-12.806, 4.905, -16.297], [-4.495, 5.82, -14.984], [-6.15, 2.904, -14.955], [-7.782, 5.881, -14.904], [-2.812, 2.902, -14.927], [-1.2, 5.879, -14.885], [-9.497, 2.913, -14.877], [-11.129, 5.872, -14.839], [-14.483, 5.854, -14.828], [-16.141, 2.942, -14.837], [-12.816, 2.96, -14.821], [-4.515, 3.924, -13.873], [-2.867, 0.926, -13.85], [-6.14, 0.908, -13.802], [-7.776, 3.867, -13.793], [-16.171, 0.971, -13.746], [-12.8, 0.986, -13.739], [-9.452, 0.971, -13.739], [-1.224, 3.868, -13.74], [-11.133, 3.892, -13.722], [-14.491, 3.895, -13.71], [-6.038, 4.806, -11.909], [-7.571, 1.964, -11.746], [-11.062, 1.845, -11.75], [-1.546, 1.921, -11.768], [-14.567, 1.548, -11.644], [-3.565, 5.458, -11.554], [-16.486, 5.448, -11.475], [-8.599, 5.487, -11.458], [-12.658, 5.52, -11.43], [-6.329, 3.031, -9.508], [-4.034, 4.466, -9.293], [-10.491, 2.914, -9.384], [-12.508, 4.584, -9.226], [-16.568, 4.58, -9.232], [-14.535, 2.941, -9.389], [-8.46, 4.558, -9.199], [-1.948, 2.895, -9.327], [-4.14, 5.888, -7.276], [-8.324, 5.97, -7.221], [-16.585, 5.95, -7.201], [-12.482, 5.954, -7.199], [-6.217, 1.384, -7.38], [-10.417, 1.37, -7.275], [-14.537, 1.386, -7.279], [-2.057, 1.323, -7.262], [-12.462, 4.557, -5.193], [-14.54, 2.96, -5.193], [-8.308, 4.557, -5.193], [-10.385, 2.96, -5.193], [-4.154, 4.557, -5.193], [-6.231, 2.96, -5.193], [-16.617, 4.557, -5.193], [-2.077, 2.96, -5.193], [-12.462, 0.0, -3.116], [-14.54, 1.363, -3.116], [-8.308, 0.0, -3.116], [-10.385, 1.363, -3.116], [-4.154, 0.0, -3.116], [-6.231, 1.363, -3.116], [-16.617, 0.0, -3.116], [-2.077, 1.363, -3.116], [-12.462, 4.557, -1.038], [-14.54, 2.96, -1.038], [-8.308, 4.557, -1.038], [-10.385, 2.96, -1.038], [-4.154, 4.557, -1.038], [-6.231, 2.96, -1.038], [-16.617, 4.557, -1.038], [-2.077, 2.96, -1.038], [-12.462, 0.0, 1.038], [-14.54, 1.363, 1.038], [-8.308, 0.0, 1.038], [-10.385, 1.363, 1.038], [-4.154, 0.0, 1.038], [-6.231, 1.363, 1.038], [-16.617, 0.0, 1.038], [-2.077, 1.363, 1.038], [-12.462, 4.557, 3.116], [-14.54, 2.96, 3.116], [-8.308, 4.557, 3.116], [-10.385, 2.96, 3.116], [-4.154, 4.557, 3.116], [-6.231, 2.96, 3.116], [-16.617, 4.557, 3.116], [-2.077, 2.96, 3.116], [-12.462, 0.0, 5.193], [-14.54, 1.363, 5.193], [-8.308, 0.0, 5.193], [-10.385, 1.363, 5.193], [-4.154, 0.0, 5.193], [-6.231, 1.363, 5.193], [-16.617, 0.0, 5.193], [-2.077, 1.363, 5.193], [-12.458, 4.387, 7.008], [-4.156, 4.386, 7.006], [0.0, 4.524, 7.234], [-14.543, 2.837, 7.377], [-2.072, 2.836, 7.377], [-6.295, 2.847, 7.387], [-10.32, 2.844, 7.39], [-8.308, 4.545, 7.504], [-12.72, 5.704, 9.006], [-3.896, 5.702, 9.005], [-16.616, 5.667, 9.41], [-10.884, 1.858, 9.992], [-5.725, 1.853, 9.986], [-13.845, 2.1, 10.05], [-2.768, 2.102, 10.047], [-8.309, 4.787, 10.191], [-8.305, 1.406, 10.511], [0.001, 1.998, 10.571], [-14.643, 4.876, 10.615], [-1.972, 4.874, 10.612], [-11.132, 4.735, 10.61], [-5.484, 4.729, 10.609], [0.002, 5.981, 12.571], [-6.68, 6.057, 12.626], [-9.941, 6.059, 12.63], [-3.373, 6.02, 12.609], [-13.246, 6.022, 12.615], [-1.648, 3.018, 12.642], [-14.964, 3.02, 12.644], [-8.312, 3.042, 12.658], [-4.985, 3.056, 12.689], [-11.634, 3.057, 12.691], [-1.667, 1.037, 13.75], [-14.95, 1.04, 13.755], [0.001, 4.015, 13.729], [-13.281, 4.062, 13.753], [-3.337, 4.061, 13.746], [-6.656, 4.053, 13.762], [-9.964, 4.054, 13.764], [-5.011, 1.081, 13.785], [-11.608, 1.082, 13.79], [-8.309, 1.113, 13.846], [-14.948, 5.024, 15.2], [-1.663, 5.022, 15.197], [0.004, 2.024, 15.201], [-3.322, 2.045, 15.226], [-13.294, 2.048, 15.231], [-4.993, 5.032, 15.232], [-11.628, 5.034, 15.238], [-6.662, 2.064, 15.248], [-9.963, 2.068, 15.253], [-8.313, 5.048, 15.234], [-13.29, 6.011, 16.462], [-11.635, 3.058, 16.467], [0.001, 6.003, 16.442], [-14.952, 3.051, 16.44], [-3.322, 6.009, 16.45], [-1.663, 3.049, 16.434], [-6.65, 6.017, 16.466], [-4.985, 3.056, 16.454], [-9.974, 6.018, 16.471], [-8.311, 3.067, 16.475], [0.005, 4.028, 17.795], [-14.95, 1.07, 17.809], [-3.324, 4.034, 17.805], [-1.658, 1.068, 17.803], [-6.657, 4.045, 17.829], [-4.99, 1.079, 17.822], [-9.972, 4.045, 17.842], [-8.315, 1.084, 17.852], [-13.29, 4.038, 17.819], [-11.633, 1.079, 17.836], [-14.95, 5.029, 19.111], [-13.293, 2.067, 19.124], [-1.659, 5.027, 19.093], [0.007, 2.064, 19.099], [-4.99, 5.028, 19.11], [-3.325, 2.064, 19.1], [-8.315, 5.034, 19.128], [-6.652, 2.069, 19.123], [-11.631, 5.031, 19.129], [-9.973, 2.073, 19.134], [-1.66, 3.048, 20.387], [0.008, 6.01, 20.395], [-4.996, 3.06, 20.41], [-3.33, 6.015, 20.397], [-8.316, 3.058, 20.448], [-6.655, 6.019, 20.434], [-11.629, 3.052, 20.443], [-9.975, 6.023, 20.457], [-14.947, 3.05, 20.407], [-13.284, 6.015, 20.428], [0.006, 4.039, 21.748], [-14.945, 1.083, 21.771], [-3.323, 4.039, 21.744], [-1.657, 1.073, 21.734], [-6.659, 4.043, 21.781], [-4.996, 1.08, 21.762], [-9.976, 4.048, 21.81], [-8.313, 1.087, 21.798], [-13.286, 4.045, 21.798], [-11.632, 1.088, 21.799]]}}, {"contact_face": "(111)", "contact_strains_percent": [4.2, -5.1], "area_angstrom2": 73.8, "formula": "C40As39Ga18Hf48In18", "electron_barrier_eV": -0.28, "hole_barrier_eV": 0.8, "interface_energy_J_per_m2": 0.64, "rough_electron_barriers_at_the_semiconductors_upper_and_lower_faces_from_the_field_in_its_middle_eV": [-0.06, -0.5], "depth_of_the_deepest_atom_whose_bonding_differs_from_the_bulks_angstrom": 4.0, "k_mesh": [4, 2, 1], "largest_force_eV_per_angstrom": 0.107, "relaxation_settled": true, "thickest_mixed_layer_angstrom": 0.0, "contact_atoms": 88, "contact_atoms_over_3.6_angstrom_from_the_semiconductors": 67, "structure_from_the_learned_potential": {"lattice_angstrom": [[0.0, 5.92, 0.0], [-12.462, 0.0, 0.0], [-0.021, 0.564, 40.908]], "species": ["Hf", "Hf", "Hf", "Hf", "Hf", "Hf", "Hf", "Hf", "C", "C", "C", "C", "C", "C", "C", "C", "Hf", "Hf", "Hf", "Hf", "Hf", "Hf", "Hf", "Hf", "As", "As", "As", "As", "Ga", "Ga", "Ga", "In", "In", "In", "As", "As", "As", "As", "As", "As", "Ga", "Ga", "Ga", "As", "In", "As", "In", "As", "In", "Ga", "As", "Ga", "As", "Ga", "As", "As", "In", "As", "In", "As", "In", "Ga", "As", "Ga", "As", "Ga", "As", "As", "In", "As", "In", "As", "In", "Ga", "As", "Ga", "As", "Ga", "As", "In", "In", "In", "As", "As", "As", "As", "Ga", "As", "As", "Ga", "Ga", "In", "In", "In", "As", "As", "As", "As", "As", "Hf", "Hf", "Hf", "Hf", "Hf", "Hf", "Hf", "Hf", "C", "C", "C", "C", "C", "C", "C", "C", "Hf", "Hf", "Hf", "Hf", "Hf", "Hf", "Hf", "Hf", "C", "C", "C", "C", "C", "C", "C", "C", "Hf", "Hf", "Hf", "Hf", "Hf", "Hf", "Hf", "Hf", "C", "C", "C", "C", "C", "C", "C", "C", "Hf", "Hf", "Hf", "Hf", "Hf", "Hf", "Hf", "Hf", "C", "C", "C", "C", "C", "C", "C", "C"], "cartesian_positions_angstrom": [[-4.09, 1.759, -16.426], [-2.527, 4.724, -16.411], [-0.973, 1.778, -16.405], [-5.655, 4.727, -16.406], [-7.208, 1.781, -16.398], [-10.321, 1.792, -16.382], [-11.873, 4.742, -16.372], [-8.768, 4.744, -16.367], [-4.091, 5.691, -15.022], [-2.521, 2.717, -14.978], [-0.974, 5.698, -14.967], [-5.661, 2.724, -14.97], [-7.208, 5.701, -14.951], [-11.876, 2.772, -14.917], [-8.768, 2.776, -14.911], [-10.324, 5.706, -14.898], [-4.088, 3.697, -13.838], [-2.557, 0.754, -13.816], [-5.621, 0.765, -13.811], [-11.91, 0.828, -13.788], [-8.741, 0.833, -13.776], [-0.99, 3.756, -13.772], [-7.192, 3.756, -13.757], [-10.324, 3.758, -13.716], [-6.952, 1.867, -11.745], [-1.276, 1.906, -11.734], [-4.057, 1.899, -11.704], [-10.356, 1.487, -11.648], [-4.172, 5.235, -11.618], [-12.378, 5.422, -11.478], [-8.386, 5.415, -11.468], [-10.378, 2.95, -9.402], [-6.27, 2.935, -9.357], [-2.035, 2.954, -9.339], [-4.157, 4.508, -9.298], [-12.438, 4.572, -9.241], [-8.317, 4.566, -9.238], [-2.076, 1.334, -7.298], [-6.231, 1.338, -7.298], [-10.382, 1.389, -7.3], [-4.157, 5.905, -7.26], [-12.438, 0.036, -7.208], [-8.327, 0.035, -7.206], [-8.308, 4.557, -5.193], [-10.385, 2.96, -5.193], [-4.154, 4.557, -5.193], [-6.231, 2.96, -5.193], [-12.462, 4.557, -5.193], [-2.077, 2.96, -5.193], [-8.308, 0.0, -3.116], [-10.385, 1.363, -3.116], [-4.154, 0.0, -3.116], [-6.231, 1.363, -3.116], [-12.462, 0.0, -3.116], [-2.077, 1.363, -3.116], [-8.308, 4.557, -1.038], [-10.385, 2.96, -1.038], [-4.154, 4.557, -1.038], [-6.231, 2.96, -1.038], [-12.462, 4.557, -1.038], [-2.077, 2.96, -1.038], [-8.308, 0.0, 1.038], [-10.385, 1.363, 1.038], [-4.154, 0.0, 1.038], [-6.231, 1.363, 1.038], [-12.462, 0.0, 1.038], [-2.077, 1.363, 1.038], [-8.308, 4.557, 3.116], [-10.385, 2.96, 3.116], [-4.154, 4.557, 3.116], [-6.231, 2.96, 3.116], [-12.462, 4.557, 3.116], [-2.077, 2.96, 3.116], [-8.308, 0.0, 5.193], [-10.385, 1.363, 5.193], [-4.154, 0.0, 5.193], [-6.231, 1.363, 5.193], [-12.462, 0.0, 5.193], [-2.077, 1.363, 5.193], [-10.375, 3.037, 7.148], [-6.179, 3.003, 7.232], [-2.144, 2.999, 7.245], [-0.012, 4.518, 7.246], [-8.292, 4.54, 7.26], [-4.161, 4.64, 7.433], [-10.38, 1.414, 9.167], [-12.377, 5.924, 9.236], [-1.987, 1.306, 9.247], [-6.337, 1.347, 9.254], [-8.383, 5.918, 9.285], [-4.184, 0.02, 9.731], [-6.921, 2.494, 11.471], [-1.346, 2.345, 11.499], [-10.358, 2.394, 11.526], [-12.016, 5.076, 11.714], [-8.9, 5.088, 11.722], [-2.353, 4.999, 11.835], [-5.692, 5.074, 11.836], [-4.124, 2.138, 12.022], [-10.356, 0.259, 13.849], [-7.224, 0.252, 13.862], [-4.1, 0.239, 13.905], [-8.758, 3.248, 13.899], [-11.945, 3.24, 13.918], [-1.001, 0.249, 13.923], [-5.624, 3.228, 13.966], [-2.589, 3.214, 13.992], [-8.794, 1.277, 15.033], [-10.349, 4.24, 15.037], [-11.896, 1.283, 15.058], [-7.235, 4.255, 15.076], [-5.676, 1.243, 15.096], [-0.992, 4.242, 15.114], [-2.549, 1.244, 15.124], [-4.11, 4.222, 15.145], [-10.341, 2.237, 16.502], [-8.79, 5.205, 16.503], [-7.233, 2.226, 16.522], [-11.894, 5.2, 16.523], [-5.676, 5.204, 16.534], [-0.99, 2.227, 16.546], [-2.55, 5.199, 16.552], [-4.115, 2.209, 16.562], [-2.551, 3.242, 17.832], [-0.986, 0.292, 17.826], [-5.679, 3.245, 17.821], [-4.116, 0.287, 17.836], [-8.789, 3.258, 17.8], [-7.239, 0.297, 17.812], [-11.893, 3.255, 17.81], [-10.341, 0.302, 17.802], [-5.677, 1.282, 19.194], [-4.114, 4.238, 19.19], [-8.789, 1.287, 19.181], [-7.233, 4.244, 19.18], [-11.892, 1.285, 19.187], [-10.34, 4.246, 19.179], [-2.549, 1.28, 19.199], [-0.989, 4.241, 19.19], [-4.114, 2.283, 20.522], [-2.551, 5.243, 20.522], [-7.235, 2.287, 20.52], [-5.676, 5.244, 20.52], [-10.341, 2.289, 20.52], [-8.789, 5.248, 20.519], [-0.989, 2.285, 20.523], [-11.895, 5.247, 20.521], [-7.235, 0.332, 21.858], [-5.675, 3.292, 21.852], [-10.341, 0.333, 21.864], [-8.788, 3.295, 21.86], [-0.987, 0.331, 21.858], [-11.894, 3.294, 21.86], [-4.113, 0.327, 21.85], [-2.55, 3.291, 21.851], [-5.679, 1.319, 23.214], [-4.114, 4.274, 23.211], [-8.793, 1.324, 23.236], [-7.239, 4.279, 23.226], [-11.891, 1.324, 23.233], [-10.341, 4.281, 23.239], [-2.547, 1.318, 23.212], [-0.985, 4.278, 23.223]]}, "structure_relaxed_in_r2scan": {"lattice_angstrom": [[0.0, 5.92, 0.0], [-12.462, 0.0, 0.0], [-0.024, 0.549, 40.906]], "species": ["Hf", "Hf", "Hf", "Hf", "Hf", "Hf", "Hf", "Hf", "C", "C", "C", "C", "C", "C", "C", "C", "Hf", "Hf", "Hf", "Hf", "Hf", "Hf", "Hf", "Hf", "As", "As", "As", "As", "Ga", "Ga", "Ga", "In", "In", "In", "As", "As", "As", "As", "As", "As", "Ga", "Ga", "Ga", "As", "In", "As", "In", "As", "In", "Ga", "As", "Ga", "As", "Ga", "As", "As", "In", "As", "In", "As", "In", "Ga", "As", "Ga", "As", "Ga", "As", "As", "In", "As", "In", "As", "In", "Ga", "As", "Ga", "As", "Ga", "As", "In", "In", "In", "As", "As", "As", "As", "Ga", "As", "As", "Ga", "Ga", "In", "In", "In", "As", "As", "As", "As", "As", "Hf", "Hf", "Hf", "Hf", "Hf", "Hf", "Hf", "Hf", "C", "C", "C", "C", "C", "C", "C", "C", "Hf", "Hf", "Hf", "Hf", "Hf", "Hf", "Hf", "Hf", "C", "C", "C", "C", "C", "C", "C", "C", "Hf", "Hf", "Hf", "Hf", "Hf", "Hf", "Hf", "Hf", "C", "C", "C", "C", "C", "C", "C", "C", "Hf", "Hf", "Hf", "Hf", "Hf", "Hf", "Hf", "Hf", "C", "C", "C", "C", "C", "C", "C", "C"], "cartesian_positions_angstrom": [[-4.099, 1.742, -16.418], [-2.536, 4.729, -16.421], [-0.982, 1.758, -16.414], [-5.662, 4.731, -16.42], [-7.216, 1.759, -16.412], [-10.33, 1.775, -16.399], [-11.882, 4.749, -16.404], [-8.778, 4.749, -16.402], [-4.098, 5.68, -14.989], [-2.539, 2.703, -14.961], [-0.982, 5.705, -14.978], [-5.661, 2.705, -14.96], [-7.217, 5.707, -14.973], [-11.88, 2.762, -14.941], [-8.779, 2.77, -14.939], [-10.329, 5.702, -14.922], [-4.101, 3.695, -13.838], [-2.548, 0.744, -13.776], [-5.648, 0.746, -13.778], [-11.901, 0.815, -13.773], [-8.761, 0.824, -13.775], [-0.982, 3.746, -13.816], [-7.214, 3.751, -13.81], [-10.332, 3.735, -13.766], [-7.029, 1.96, -11.746], [-1.163, 1.969, -11.738], [-4.088, 1.895, -11.692], [-10.339, 1.735, -11.763], [-4.126, 5.236, -11.582], [-12.681, 5.313, -11.541], [-8.111, 5.343, -11.522], [-10.379, 2.962, -9.421], [-6.263, 2.916, -9.341], [-2.03, 2.905, -9.34], [-4.144, 4.486, -9.272], [-12.462, 4.564, -9.245], [-8.298, 4.567, -9.239], [-2.077, 1.324, -7.272], [-6.223, 1.33, -7.274], [-10.382, 1.395, -7.302], [-4.151, 5.897, -7.26], [-12.439, 0.028, -7.225], [-8.324, 0.033, -7.221], [-8.308, 4.557, -5.193], [-10.385, 2.96, -5.193], [-4.154, 4.557, -5.193], [-6.231, 2.96, -5.193], [-12.462, 4.557, -5.193], [-2.077, 2.96, -5.193], [-8.308, 0.0, -3.116], [-10.385, 1.363, -3.116], [-4.154, 0.0, -3.116], [-6.231, 1.363, -3.116], [-12.462, 0.0, -3.116], [-2.077, 1.363, -3.116], [-8.308, 4.557, -1.038], [-10.385, 2.96, -1.038], [-4.154, 4.557, -1.038], [-6.231, 2.96, -1.038], [-12.462, 4.557, -1.038], [-2.077, 2.96, -1.038], [-8.308, 0.0, 1.038], [-10.385, 1.363, 1.038], [-4.154, 0.0, 1.038], [-6.231, 1.363, 1.038], [-12.462, 0.0, 1.038], [-2.077, 1.363, 1.038], [-8.308, 4.557, 3.116], [-10.385, 2.96, 3.116], [-4.154, 4.557, 3.116], [-6.231, 2.96, 3.116], [-12.462, 4.557, 3.116], [-2.077, 2.96, 3.116], [-8.308, 0.0, 5.193], [-10.385, 1.363, 5.193], [-4.154, 0.0, 5.193], [-6.231, 1.363, 5.193], [-12.462, 0.0, 5.193], [-2.077, 1.363, 5.193], [-10.375, 3.038, 7.146], [-6.101, 3.05, 7.222], [-2.189, 3.042, 7.23], [-0.014, 4.512, 7.229], [-8.276, 4.517, 7.229], [-4.144, 4.759, 7.454], [-10.371, 1.408, 9.155], [-12.361, 5.92, 9.235], [-1.931, 1.364, 9.256], [-6.352, 1.382, 9.253], [-8.375, 5.928, 9.235], [-4.149, 0.38, 10.111], [-7.07, 2.39, 11.509], [-1.203, 2.369, 11.511], [-10.369, 2.359, 11.537], [-11.925, 5.153, 11.745], [-8.776, 5.154, 11.743], [-2.362, 5.014, 11.842], [-5.879, 5.021, 11.838], [-4.124, 2.219, 11.97], [-10.355, 0.269, 13.855], [-7.24, 0.282, 13.901], [-4.125, 0.291, 13.896], [-8.766, 3.254, 13.902], [-11.948, 3.254, 13.905], [-1.008, 0.277, 13.906], [-5.651, 3.237, 13.965], [-2.598, 3.236, 13.969], [-8.805, 1.293, 15.066], [-10.357, 4.264, 15.034], [-11.906, 1.292, 15.067], [-7.254, 4.268, 15.098], [-5.678, 1.267, 15.113], [-0.996, 4.265, 15.102], [-2.57, 1.265, 15.114], [-4.125, 4.252, 15.129], [-10.355, 2.25, 16.518], [-8.796, 5.218, 16.535], [-7.243, 2.249, 16.544], [-11.913, 5.218, 16.537], [-5.683, 5.221, 16.548], [-1.005, 2.248, 16.546], [-2.566, 5.22, 16.55], [-4.124, 2.235, 16.56], [-2.562, 3.259, 17.831], [-1.0, 0.307, 17.817], [-5.685, 3.26, 17.83], [-4.124, 0.303, 17.836], [-8.801, 3.269, 17.812], [-7.247, 0.308, 17.816], [-11.908, 3.268, 17.812], [-10.355, 0.314, 17.802], [-5.684, 1.286, 19.197], [-4.124, 4.245, 19.189], [-8.801, 1.287, 19.19], [-7.242, 4.242, 19.19], [-11.908, 1.287, 19.19], [-10.354, 4.243, 19.185], [-2.564, 1.286, 19.197], [-1.005, 4.242, 19.19], [-4.123, 2.281, 20.524], [-2.562, 5.247, 20.52], [-7.244, 2.286, 20.518], [-5.685, 5.247, 20.519], [-10.354, 2.288, 20.515], [-8.8, 5.252, 20.51], [-1.003, 2.285, 20.518], [-11.909, 5.251, 20.51], [-7.243, 0.321, 21.847], [-5.683, 3.281, 21.854], [-10.354, 0.323, 21.851], [-8.8, 3.285, 21.858], [-1.003, 0.321, 21.846], [-11.908, 3.285, 21.857], [-4.124, 0.316, 21.845], [-2.564, 3.281, 21.853], [-5.688, 1.308, 23.211], [-4.124, 4.265, 23.209], [-8.803, 1.311, 23.217], [-7.244, 4.269, 23.214], [-11.905, 1.311, 23.217], [-10.354, 4.269, 23.219], [-2.559, 1.307, 23.212], [-1.002, 4.268, 23.214]]}}], "notes_on_the_results": {"notes": ["in cell 2 the two interfaces together are rich in the semiconductor's anions, as the search could choose among a face's endings and add atoms; a real contact with fewer to draw on could have another barrier", "at electron barriers under 0.17 eV the Fermi level is inside r²SCAN's own conduction band, whose electrons may hold the barrier up", "the search could add or remove atoms at the chemical potentials given, as if from a reservoir, and the interface energy includes what that gained; had the two crystals been their only source, with pure elements left over or the alloy's proportions shifted, the same cells would give 1.69 J/m², or less if those elements reacted in turn", "the calculated gap is 0.2 to 0.4 eV narrower than the measured one"]}, "run_times": ["structure search with the learned potential PET-MAD, 7 runs (93 to 216 atoms): 310 to 1,032 s each on 16 vCPUs (AMD EPYC, Intel Xeon).", "r²SCAN relaxation in our DFT code (205 atoms): 273 s on 60 vCPUs (Intel Xeon).", "r²SCAN single point in our DFT code (205 atoms): 492 s on 60 vCPUs (AMD EPYC).", "r²SCAN relaxation in our DFT code (163 atoms): 531 s on 16 vCPUs (AMD EPYC).", "r²SCAN single point in our DFT code (163 atoms): 250 s on 16 vCPUs (AMD EPYC)."]}